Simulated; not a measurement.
{"formula": "CoAu5Zn6", "space_group": "C2/m", "property": "electric field gradients and quadrupole couplings", "method": {"name": "r²SCAN", "program": "dft", "known_error": "These runs use the DFT code's usual PAW data, as the ground state did."}, "notes": ["The gradients are for atoms at rest. Vzz is the tensor's principal value of largest size. A coupling is the size of eQVzz/h, for the isotope's tabulated quadrupole moment Q (Stone, IAEA, INDC(NDS)-0833, 2021). A site's number counts its element's sites in the structure's order.", "Spin–orbit coupling is left out, which can move the gradients at and beside Au. In our tests it moved some heavy elements' by next to nothing, and Bi's in Bi₂Se₃ by over half.", "The gradients are those of the magnetic state, whose order, uneven filling of the orbitals or slight distortion can give a site a gradient or an asymmetry that the structure's symmetry forbids. Where it makes a site's atoms differ, the largest is given. An NQR line leaves out the hyperfine field of that order, which would split it.", "The remaining notes are on the crystal's structure and ground state.", "The crystal's structure is within 0.1 Å of space group Immm.", "r²SCAN puts the magnetic metals Cr, Fe and Co too low in energy beside many of their compounds, so one that has been made can seem unstable, most of all where that element is among its competing phases.", "r²SCAN can give a metal moments that are too large, or that the real one lacks, and can choose the wrong order."], "caution": "Some of these results are doubtful; see the notes after them.", "structure": {"cell": {"a": 13.725, "b": 6.45, "c": 4.306, "beta": 108.08}, "sites": [["Co", "2a", 0, 0, 0], ["Au", "2b", 0, 0.5, 0], ["Au", "4i", 0.1648, 0, 0.6653], ["Au", "4i", 0.3256, 0, 0.3254], ["Zn", "4h", 0, 0.2416, 0.5], ["Zn", "8j", 0.1588, 0.2461, 0.1592]], "relaxed_in": "r²SCAN", "starting_structure": "a calculated one from the Alexandria database"}, "values": {"sites": {"Co": {"Vzz_1e21_V_per_m2": 1.15, "asymmetry": 0.18, "isotope": "59Co", "quadrupole_coupling_size_MHz": 11.7, "highest_NQR_line_MHz": 2.49}, "Au1": {"Vzz_1e21_V_per_m2": -9.04, "asymmetry": 0.3, "Vzz_axis": "along b", "isotope": "197Au", "quadrupole_coupling_size_MHz": 120, "highest_NQR_line_MHz": 60.7}, "Au2": {"Vzz_1e21_V_per_m2": 8.14, "asymmetry": 0.13, "Vzz_axis": "along b", "isotope": "197Au", "quadrupole_coupling_size_MHz": 108, "highest_NQR_line_MHz": 54.0}, "Au3": {"Vzz_1e21_V_per_m2": 5.43, "asymmetry": 0.65, "Vzz_axis": "along b", "isotope": "197Au", "quadrupole_coupling_size_MHz": 71.9, "highest_NQR_line_MHz": 38.4}, "Zn1": {"Vzz_1e21_V_per_m2": -0.7, "asymmetry": 0.61, "isotope": "67Zn", "quadrupole_coupling_size_MHz": 2.07, "highest_NQR_line_MHz": 0.583}, "Zn2": {"Vzz_1e21_V_per_m2": -0.6, "asymmetry": 0.8, "isotope": "67Zn", "quadrupole_coupling_size_MHz": 1.76, "highest_NQR_line_MHz": 0.481}}}, "ground_state": {"method": "r²SCAN", "program": "dft", "energy_above_hull_meV_per_atom": 31, "magnetic_order": "antiferromagnetic"}, "notes_on_the_results": {"notes": ["At Au1, a coarser mesh of k-points changes the gradient by 7%.", "At Au3, a coarser mesh of k-points changes the gradient by 8%.", "By Löwdin's projections in the DFT code, Au1's d orbitals hold 9.77 electrons, and dxy + dx²−y² − (dxz + dyz)/2 − dz² is +0.02, with z along the axis of Vzz; Au2's d orbitals hold 9.77 electrons, and dxy + dx²−y² − (dxz + dyz)/2 − dz² is −0.02, with z along the axis of Vzz; Au3's d orbitals hold 9.79 electrons, and dxy + dx²−y² − (dxz + dyz)/2 − dz² is 0.00, with z along the axis of Vzz. These counts move charge from anions to cations, so they compare only between sites with like neighbours, and to about 0.03 electron. A positive imbalance makes Vzz more positive, but uneven p orbitals, which aren't counted, often outweigh it.", "The gradient at Au1, Au2 and Au3 is less sure than the known error says. Those of linear gold(I) were 11 to 38% too small, and those of square-planar gold(III) up to 1.9 mm/s off, most of all where the measured one is near zero.", "At Co, Zn1 and Zn2, a coarser mesh of k-points may change the gradient by up to a quarter, or by 0.04 × 10²¹ V/m² where it is small."]}, "run_times": {"this_property": ["r²SCAN single point with electric field gradients (24 atoms, 540 k-points, spin-polarised): 5.1 min on 16 vCPUs (Intel Xeon).", "r²SCAN single point with electric field gradients on a coarser k-mesh as a check (24 atoms, 240 k-points, spin-polarised): 4.4 min on 16 vCPUs (Intel Xeon).", "r²SCAN single point (24 atoms, 240 k-points, spin-polarised): 1.7 min on 16 vCPUs (AMD EPYC).", "Together these used 3.0 vCPU-hours."]}}